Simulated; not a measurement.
{"formula": "FePd5P", "space_group": "P4/mmm", "property": "magnetocrystalline anisotropy and orbital moments", "method": {"name": "r²SCAN with spin–orbit coupling, in the projected form, by second variation, summed by tetrahedra", "program": "dft", "known_error": "On 20 ferromagnetic metals in our tests, given their measured structures and orders, it had the measured easy direction for 16 and the anisotropy constant within a factor of two for 10, but another order can reverse its sign. r²SCAN has no unique form for spins that can tilt. On 60 random magnets with small cells, in the DFT code but with smearing, older PAW data and coarser k-meshes, the spin–orbit part in its multicollinear form, which we trust less, differed from the projected form's by a median of 21%, and had the other sign for 6. In the projected form, second variation came within 10% of self-consistent runs for 56 of the 58 of those that had both."}, "notes": ["The anisotropy is for 0 K, and includes the dipolar energy. We haven't tested the orbital moments against measurements.", "An element's sites are numbered as they come in the structure.", "The remaining notes are on the crystal's structure and ground state.", "r²SCAN can give a metal moments that are too large, or that the real one lacks, and can choose the wrong order."], "values": {"anisotropy_constant_MJ_per_m3": -0.014, "anisotropy_energy_meV_per_magnetic_atom": -0.0087, "easy_plane_at_right_angles_to": "c", "direction_is_clear_of_the_k_point_error": false, "orbital_moments_μB": {"spins along c": {"Fe": 0.065, "Pd1": 0.027, "Pd2": 0.011}, "spins along a": {"Fe": 0.058, "Pd1": 0.024, "Pd2": 0.011}}}, "structure": {"cell": {"a": 3.884, "c": 6.807}, "sites": [["Fe", "1a", 0, 0, 0], ["Pd", "1c", 0.5, 0.5, 0], ["Pd", "4i", 0, 0.5, 0.2902], ["P", "1d", 0.5, 0.5, 0.5]], "relaxed_in": "r²SCAN", "starting_structure": "a calculated one, made by putting other elements into a structure from the Materials Project or the Crystallography Open Database and relaxing it with the learned potential PET-OMat"}, "ground_state": {"method": "r²SCAN", "program": "dft", "energy_above_hull_meV_per_atom": 0, "magnetic_order": "antiferromagnetic"}, "notes_on_the_results": {"notes": ["In the calculated order, spins are parallel out to 5.49 Å, and opposed in all of the Fe–Fe pairs at 6.81 Å and in none at 7.77 Å. The real crystal's pattern can be another.", "Spin–orbit coupling is added to the collinear state by second variation. In r²SCAN the spin moments within atomic spheres are Fe ±3.64, Pd1 ±0.22, Pd2 ±0.14 μB.", "The spins come out lying in the plane at right angles to c. Along c they cost 0.0087 meV per magnetic atom more, so K = −0.0136 MJ/m³, to within about 0.0331 from the k-points and how they are summed. K is too near its error, so which direction is easier isn't settled.", "In meV per magnetic atom, the energy along a less that along c is made of +0.081 from spin–orbit coupling in second variation with smearing, +0.013 from removing the smearing and −0.102 from the dipolar fields between the atoms (without a sample's shape). Half the change in each element's spin–orbit energy is Fe +0.230, Pd −0.157, P −0.008. That splits what two elements cause together equally between them, and would add up to the first part if second order were exact.", "Orbital moments are means over a site's atoms, projected on orthogonalised (Löwdin) atomic orbitals, in second variation, and positive where parallel to the atom's spin.", "The dipolar part is summed over the spin density of the run without spin–orbit coupling. It leaves out each atom's field on itself, taking an atom to be all the points that lie nearest to it.", "In its projected form, r²SCAN sees the spin density only along the direction that is being tested, so a tilt of the spins away from that direction has no exchange field.", "The finest k-mesh has 1,600 points. The directions' energies are summed on it by tetrahedra, which have no smearing but converge more slowly with the k-mesh. The density, the spin and orbital moments and the elements' shares have a Gaussian smearing of 0.1 eV. The PAW data and the cutoff, of 561 eV, are the defaults of the DFT code."]}, "run_times": {"this_property": ["r²SCAN single point (14 atoms, 200 k-points, spin-polarised): 24 s on 4 vCPUs (Intel Xeon).", "NumPy and SciPy, dipolar sum over the spin density: 7 s on 4 vCPUs (Intel Xeon).", "r²SCAN single point with force-theorem magnetic anisotropy, continued from the converged state (14 atoms, 200 k-points, 1,600-point k-mesh for the non-self-consistent bands, spin-polarised): 5.7 min on 4 vCPUs (Intel Xeon).", "Together these used 25 vCPU-minutes."]}}